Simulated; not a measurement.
{"formula": "SbO(SO4)", "space_group": "P-1", "property": "spin–orbit splittings at the band edges", "method": {"name": "r²SCAN with spin–orbit coupling", "program": "dft", "known_error": "In our tests on 11 semiconductors with no atom heavier than tellurium, r²SCAN's split-off energies were typically 5% under the measured ones (in Carrier and Wei, arXiv:cond-mat/0403409), while its gaps are usually too narrow, and its spin splittings have had only one test against measurement (Sakano et al., arXiv:1205.3005)."}, "notes": ["The bands, and so the gap, were made self-consistent with spin–orbit coupling, with no atom moved.", "The crystal has an inversion, which with time reversal keeps every level twofold, so no band's spins are split.", "Coordinates of k are in the reciprocal axes of the conventional cell.", "The remaining notes are on the crystal's structure and ground state.", "The gap in r²SCAN is typically 20 to 30% too narrow, by our tests."], "structure": {"cell": {"a": 5.172, "b": 5.684, "c": 7.596, "alpha": 67.92, "beta": 70.12, "gamma": 87.89}, "sites": [["Sb", "1a", 0, 0, 0], ["Sb", "1b", 0, 0, 0.5], ["S", "2i", 0.4087, 0.6263, 0.2353], ["O", "2i", 0.0981, 0.9508, 0.758], ["O", "2i", 0.3073, 0.77, 0.0644], ["O", "2i", 0.2821, 0.3309, 0.8555], ["O", "2i", 0.3072, 0.7179, 0.4006], ["O", "2i", 0.3337, 0.3542, 0.3036]], "relaxed_in": "r²SCAN", "starting_structure": "a calculated one from the Alexandria database"}, "values": {"r²SCAN_gap_without_the_coupling_eV": 2.36, "r²SCAN_gap_with_the_coupling_eV": 2.34, "valence_top_at": "near k = (0.05, 0.35, −0.28)", "conduction_bottom_at": "zone-boundary point k = (0, 0.5, 0.5)", "valence_spin_splitting_meV": 0, "valence_spin_splitting_coefficient_α_eV_Å": 0, "conduction_spin_splitting_meV": 0, "conduction_spin_splitting_coefficient_α_eV_Å": 0}, "ground_state": {"method": "r²SCAN", "program": "dft", "energy_above_hull_meV_per_atom": 64, "magnetic_order": "none"}, "notes_on_the_results": {"notes": ["Without the coupling, neither edge is a threefold level that lies clear of the other bands, so no split-off energy is given."]}, "run_times": {"this_property": ["r²SCAN+SOC single point with band energies (14 atoms, 48 k-points, with a search for the band edges over many further k-points): 19 s on 16 vCPUs (AMD EPYC)."]}}